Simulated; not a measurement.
{"formula": "Pb2V2O5(SeO3)2", "space_group": "P-1", "property": "relaxed structure and ground state", "method": {"name": "revPBE+D3", "program": "dft", "in_general": "The crystal is relaxed with density functional theory in a plane-wave PAW code, using revPBE+D3, with spin. That is revPBE, a GGA functional, with the D3(BJ) correction for dispersion forces. DFT starts from a learned potential's guess (PET-MAD or PET-OMat) where that lies near the starting structure, and from the starting structure too where the guess goes far. A few collinear magnetic orders are tried wherever a moment survives, and the relaxation keeps the starting symmetry unless such an order lowers it. All this is at 0 K, for perfectly ordered crystals, without zero-point energy, spin–orbit coupling or a Hubbard U.", "caveats": ["Spin–orbit coupling, which is left out, may narrow this gap. In our tests on 186 insulators with lead, pooled over methods from PBE and r²SCAN to hybrids and G₀W₀, it took 0.3 eV off the gap in the median, and up to 1.4."]}, "caution": "Some of these results are doubtful; see the notes after them.", "values": {"volume_Å3_per_atom": 14.61, "density_g_per_cm3": 5.69, "formation_energy_eV_per_atom": -1.482, "band_gap_eV": 2.44, "least_direct_gap_eV": 2.5, "magnetic_order": "none"}, "structure": {"cell": {"a": 6.92, "b": 7.274, "c": 9.983, "alpha": 96.55, "beta": 92.39, "gamma": 95.11}, "sites": [["Pb", "2i", 0.1291, 0.4532, 0.2597], ["Pb", "2i", 0.1778, 0.1448, 0.8931], ["V", "2i", 0.3352, 0.9453, 0.2494], ["V", "2i", 0.3372, 0.8413, 0.5513], ["Se", "2i", 0.3388, 0.665, 0.955], ["Se", "2i", 0.344, 0.4055, 0.6002], ["O", "2i", 0.1283, 0.764, 0.9262], ["O", "2i", 0.1179, 0.7347, 0.535], ["O", "2i", 0.1319, 0.7952, 0.2312], ["O", "2i", 0.2321, 0.4015, 0.7483], ["O", "2i", 0.27, 0.1251, 0.1781], ["O", "2i", 0.264, 0.475, 0.0371], ["O", "2i", 0.3322, 0.0244, 0.4351], ["O", "2i", 0.3603, 0.9755, 0.7061], ["O", "2i", 0.4447, 0.7007, 0.3701], ["O", "2i", 0.4557, 0.8189, 0.0934], ["O", "2i", 0.463, 0.6329, 0.6244]], "relaxed_in": "revPBE+D3", "starting_structure": "a measured one from the Crystallography Open Database", "before_relaxation": {"space_group": "P-1", "cell": {"a": 6.832, "b": 7.181, "c": 9.857, "alpha": 96.03, "beta": 93.66, "gamma": 95.45}, "sites": [["Pb", "2i", 0.1366, 0.4492, 0.2531], ["Pb", "2i", 0.1778, 0.1435, 0.8967], ["V", "2i", 0.3343, 0.9421, 0.2479], ["V", "2i", 0.3427, 0.8411, 0.5517], ["Se", "2i", 0.3335, 0.6621, 0.953], ["Se", "2i", 0.3416, 0.403, 0.6021], ["O", "2i", 0.1173, 0.7511, 0.9223], ["O", "2i", 0.1202, 0.7345, 0.5298], ["O", "2i", 0.1332, 0.785, 0.2276], ["O", "2i", 0.2287, 0.3922, 0.7468], ["O", "2i", 0.2608, 0.1207, 0.175], ["O", "2i", 0.2685, 0.4733, 0.0389], ["O", "2i", 0.3345, 0.0283, 0.4327], ["O", "2i", 0.3615, 0.972, 0.7088], ["O", "2i", 0.4472, 0.7025, 0.3676], ["O", "2i", 0.451, 0.8193, 0.0872], ["O", "2i", 0.4632, 0.6279, 0.6275]]}}, "measured": ["Measured at an unlisted temperature: a = 6.832 Å, b = 7.181 Å, c = 9.857 Å, α = 96.03°, β = 93.66° and γ = 95.45° (Li et al., Inorganic Chemistry, 2010; COD 4315913). The relaxed volume is 4.0% larger. In the measured cell, the relaxed fractional coordinates put every atom within 0.12 Å of its measured place."], "notes_on_the_results": {"notes": ["Relaxed Pb₂V₂O₅(SeO₃)₂: space group P-1, 34 atoms in the primitive cell, 14.61 Å³ per atom, 5.69 g/cm³", "Neighbours: Pb1 has 6 O at 2.46 to 2.81 Å [2 more O at 3.08 to 3.15 Å]. Pb2 has 8 O at 2.50 to 2.91 Å. V1 has 6 O (5 at 1.65 to 2.15 and 1 at 2.42 Å) [VO₆ octahedron, uneven bonds, angles 72 to 104°]. V2 has 6 O at 1.63 to 2.40 Å [VO₆ octahedron, uneven bonds, angles 76 to 108°]. Se1 and Se2 have 3 O at 1.70 to 1.79 Å [SeO₃ trigonal pyramid]. O1 has 1 Se at 1.71 Å and 3 Pb (1 at 2.77, 1 at 2.82 and 1 at 2.91 Å). O2 has 1 V at 1.63 Å. O3 has 1 V at 1.69 Å and 2 Pb at 2.53 Å. O4 has 1 Se at 1.70 Å and 2 Pb at 2.50 and 2.80 Å. O5 has 1 V at 1.65 Å and 2 Pb at 2.71 and 2.91 Å. O6 has 1 Se at 1.74 Å and 2 Pb at 2.46 and 2.66 Å. O7 has 3 V (1 at 1.87, 1 at 1.88 and 1 at 2.40 Å, the nearest two 117° apart). O8 has 2 V at 1.72 and 2.15 Å (107° apart) and 1 Pb at 2.56 Å. O9 has 1 Se at 1.74 Å, 2 V at 2.17 and 2.42 Å and 1 Pb at 2.81 Å. O10 has 1 Se at 1.79 Å, 1 V at 1.97 Å (Se–O–V 128°) and 1 Pb at 2.52 Å. O11 has 1 Se at 1.77 Å and 1 V at 2.01 Å (Se–O–V 120°). The shortest V–V distance is 3.13 Å, Pb–V 3.74 Å and Pb–Pb 3.95 Å.", "Formation energy: −1.482 eV per atom, from fcc Pb (space group Fm-3m), bcc V (space group Im-3m), trigonal Se (space group P3_121) and O₂ molecules.", "D3's coefficients for Pb aren't steady in this crystal. As its lengths go from 85% to 102%, their change moves D3's energy by 12.3 meV per atom, by the program s-dftd3. In our tests of HSE06+D3, crystals in which it moved by over 8 meV per atom typically came out 2% larger in volume than in r²SCAN+rVV10, and others 3% smaller. So this cell and its energy may be false.", "Magnetism: no moments survive from a start with parallel spins.", "Band gap (revPBE+D3): 2.44 eV, indirect, from a point near k = (0.23, 0.09, −0.45) to a point near k = (−0.38, 0.4, 0.32). The least direct gap is 2.50 eV, at a point near k = (0.44, 0.35, 0.39). Spin–orbit coupling, which is left out, may narrow this gap. In our tests on 186 insulators with lead, pooled over methods from PBE and r²SCAN to hybrids and G₀W₀, it took 0.3 eV off the gap in the median, and up to 1.4. Here k is in the reciprocal axes of the conventional cell."], "on_the_method": {"caveats": ["D3's coefficients for Pb aren't steady in this crystal. As its lengths go from 85% to 102%, their change moves D3's energy by 12.3 meV per atom, by the program s-dftd3. In our tests of HSE06+D3, crystals in which it moved by over 8 meV per atom typically came out 2% larger in volume than in r²SCAN+rVV10, and others 3% smaller. So this cell and its energy may be false.", "D3's coefficients change steeply with this crystal's size, which may have given it a false cell, energy, modulus or magnetic order."]}}, "run_times": {"this_calculation": ["The learned potential PET-OMat, first guess at the structure, which DFT may not use (34 atoms): 12 s on 4 vCPUs (AMD EPYC).", "revPBE+D3 single point (34 atoms, 24 k-points, spin-polarised): 11 s on 16 vCPUs (AMD EPYC).", "revPBE+D3 relaxation, 3 runs (34 atoms): from 18 s (24 k-points, 8 steps) to 21 s (24 k-points, 12 steps) on 16 vCPUs (AMD EPYC), summing to 58 s.", "revPBE+D3 single point with band energies, 3 runs (34 atoms, 24 k-points): from 10 s (bands at 15 k-points) to 32 s (bands at 108 k-points) on 16 vCPUs (AMD EPYC), summing to 55 s.", "s-dftd3, D3 dispersion energies at several volumes (34 atoms): 1 s on 4 vCPUs (AMD EPYC).", "Together these used 34 vCPU-minutes."]}}